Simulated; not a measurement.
{"series": "Fe between the atoms in GaAs, at each charge, as a scatterer of heat", "what_changes": "the charge", "about": "These values are gathered from the members' own records, and the series may have further members that aren't given here. A pair of members is compared in the methods that have both. The methods disagree on it if two put it in opposite orders, each by more than any stated margin, and it's otherwise too close to tell if one is within that margin. Signs are counted likewise. A percentage is null where the mean size is within the margin. Agreement between methods doesn't show that they're right.", "quantities": [{"quantity": "the thermal resistivity that 1e20 defects per cm³ add at 300 K, in m K/kW", "methods_and_checks": ["Each value is from VASP's force constants in that method, our T-matrix for one defect, and phono3py's Boltzmann equation, with our own sum over the three lowest branches. HSE06 and PBEsol take part of their force constants from r²SCAN, so the three aren't independent. Scattering by free carriers is left out, and for dopants that give them the measured added resistivity is typically four times r²SCAN's. For other impurities r²SCAN's is typically off by a factor of 1.6, either way. Both missed our pass mark of 1.5. Defects nearly always lower the conductivity, so the tally of signs says little here."], "members": [{"member": "a charge of +1", "r²SCAN": 18.4}, {"member": "a charge of 0", "r²SCAN": 12.2, "HSE06": 9.7, "PBEsol": 16.4}]}, {"quantity": "the fall in the conductivity, as a mean over directions, at 300 K with 1e20 defects per cm³, in per cent", "methods_and_checks": ["Each value is from VASP's force constants in that method, our T-matrix for one defect, and phono3py's Boltzmann equation, with our own sum over the three lowest branches. HSE06 and PBEsol take part of their force constants from r²SCAN, so the three aren't independent. Scattering by free carriers is left out, and for dopants that give them the measured added resistivity is typically four times r²SCAN's. For other impurities r²SCAN's is typically off by a factor of 1.6, either way. Both missed our pass mark of 1.5. Defects nearly always lower the conductivity, so the tally of signs says little here."], "members": [{"member": "a charge of +1", "r²SCAN": 44.3}, {"member": "a charge of 0", "r²SCAN": 34.5, "HSE06": 31.3, "PBEsol": 37.7}]}]}